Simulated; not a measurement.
{"formula": "Rb2CaEuBi2", "space_group": "P-4m2", "property": "refractive index and optical absorption", "method": {"name": "r²SCAN+rVV10 by independent particles, moved to HSE06's gap, without excitons, local fields, phonons or spin–orbit coupling", "program": "dft", "known_error": "In our test on PbTe, whose gap spin–orbit coupling nearly closes, this method falsely made it a solar cell of 28% efficiency."}, "notes": ["Spin–orbit coupling, which is left out, may change the gap and this spectrum.", "The onsets share the error of HSE06's gap. In our tests on three rock-salt chalcogenides of divalent europium, HSE06's gap was 1 to 1.5 eV narrower than the measured one, and we have no test on its other compounds.", "The remaining notes are on the crystal's structure and ground state.", "r²SCAN can make the volume of a compound of divalent Eu 5% too small.", "r²SCAN puts europium's filled 4f states too high, so the real gap may be much wider than r²SCAN's.", "The ground state's two gaps alone don't show whether spin–orbit coupling has inverted the bands.", "With spin–orbit coupling a gap in r²SCAN+rVV10 is usually too narrow, unless the bands are inverted, so it needn't be nearer the real one than the gap without.", "r²SCAN+rVV10 can choose the wrong magnetic order, or give one to a crystal that really has none."], "caution": "Some of these results are doubtful; see the notes after them.", "structure": {"cell": {"a": 5.496, "c": 8.646}, "sites": [["Rb", "2g", 0, 0.5, 0.3653], ["Ca", "1a", 0, 0, 0], ["Eu", "1b", 0.5, 0.5, 0], ["Bi", "2g", 0, 0.5, 0.796]], "relaxed_in": "r²SCAN+rVV10", "starting_structure": "a calculated one from the Open Quantum Materials Database"}, "values": {"refractive_index_at_long_wavelengths": 2.45, "electronic_permittivity": 5.99, "refractive_index_at_589_nm": 2.71, "refractive_index_at_589_nm_by_polarisation": {"across c": 2.76, "along c": 2.62}, "birefringence_at_long_wavelengths": 0.06, "birefringence_at_589_nm": 0.14, "abbe_number": null, "onset_of_direct_absorption_at_1_per_μm_eV": 1.54, "onset_above_band_gap_eV": 0.21, "onset_of_direct_absorption_at_10_per_μm_eV": 3.08, "direct_absorption_at_589_nm_per_μm": 5.0, "efficiency_of_an_ideal_solar_cell_0.5_μm_thick_by_direct_absorption_percent": 26.5}, "ground_state": {"method": "r²SCAN+rVV10", "program": "dft", "energy_above_hull_meV_per_atom": 9, "magnetic_order": "antiferromagnetic"}, "notes_on_the_results": {"notes": ["Spin–orbit coupling takes much of r²SCAN+rVV10's gap, so this spectrum, which lacks it, may be far from the real one.", "Every transition is moved up by 1.13 eV, which makes the least direct gap 1.41 eV, as in HSE06. The band gap in HSE06 is 1.34 eV, and without phonons nothing is absorbed between the two.", "The transition across r²SCAN+rVV10's least direct gap is weak: its Kane energy 2|p|²/m is 0.01 eV, as a mean over polarisations (0.02 across c and 0.00 along c). That is summed over the 6 transitions within about 0.03 eV of the lowest. The first transition at that point whose mean Kane energy is 1 eV or more lies 1.51 eV higher.", "The polarisations' onsets lie close together: their spread, from where one reaches 1 per μm to where all do, is 0.01 eV.", "Up to 8 eV, the mean ε₂, smoothed by 0.1 eV, has peaks of 1.5 at 2.2 eV, 12 at 4.3 eV and 2.6 at 7.7 eV.", "Light of 589 nm lies above the direct gap, so the index there is the real part of a complex one, which we haven't tested and which can change fast with the wavelength. The mean index rises by 0.0570 from 656 to 486 nm, for an Abbe number of 30.1, which doesn't count, since the crystal absorbs at or near those wavelengths.", "Sunlight (AM1.5G) offers 35.1 mA/cm² above the band gap of 1.34 eV, of which a film 500 nm thick on a mirror, with no reflection at its front, absorbs 27.8 by direct transitions. With only the radiative loss of a perfect absorber with that gap, a film's efficiency would be 26.5%. That is as uncertain as the absorption near the edge.", "The shift exceeds the gap that it corrects, so the strength of the absorption near the edge is uncertain. Where that absorption is strong, the index is uncertain too, even at long wavelengths. In a magnet one shift for all transitions is crude, and those within an ion's own shell, which colour many such crystals, are missing. With Bi, spin–orbit coupling could lower the edge by anything from almost nothing to about 1.2 eV, and no value from this spectrum is corrected for that. If p, d or f levels of Bi form a band edge, spin–orbit coupling mixes them, which can brighten a weak or forbidden transition, though not one that parity forbids. r²SCAN+rVV10 misplaces the f levels of Eu, so the transitions from or to them are unreliable."]}, "run_times": {"this_property": ["HSE06 single point with band energies (12 atoms, 16 k-points, bands at 2 k-points, spin-polarised): 37 s on 16 vCPUs (AMD EPYC).", "r²SCAN+rVV10 single point with independent-particle optics (12 atoms, 75 k-points, 195 bands, k·p interpolation between the k-points, spin-polarised): 55 s on 16 vCPUs (AMD EPYC).", "r²SCAN+rVV10 single point with independent-particle optics (12 atoms, 75 k-points, 1 k-point for the optics, 52 empty bands, spin-polarised): 35 s on 16 vCPUs (AMD EPYC).", "Together these used 34 vCPU-minutes."]}}